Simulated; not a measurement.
{"formula": "Mg2CdZn2Se5", "space_group": "Imm2", "property": "lattice thermal conductivity", "of": {"temperature_K": 300}, "method": {"name": "the phonons' Boltzmann equation with three-phonon, four-phonon and isotope scattering, and wave-like tunnelling between branches, on forces from r²SCAN+rVV10", "program": "The DFT code, phono3py 4.13 and FourPhonon 1.3, with our own scripts for the force constants", "known_error": "In our test of r²SCAN near 300 K on 44 crystals that are bonded in three dimensions, it lay typically 13% above single crystals' measured values and 50% above polycrystals', and one in ten was off by a factor of 2."}, "notes": ["Mg and Cd are ordered here on sites with like surroundings, over which a real sample may mix them at random. The conductivity is the ordered model's. Scattering by disorder is left out, so the disordered alloy's may be several times lower, above all where it mixes unlike masses.", "The conductivity is a mean over directions, for the perfect lattice as it is at 0 K, whether or not that survives to this temperature.", "The force constants were fitted to the forces in 142 randomly displaced supercells, with Born charges found by perturbation theory with r²SCAN.", "The strongest bonds set the cubic forces' share, which says little of a loosely held atom.", "The carriers' medians are weighted by the heat that each mode carries, and that of the free path needn't be the product of the other two. These medians follow whichever modes still carry the heat, so more scattering can raise them.", "Branches are counted from the lowest at each wavevector.", "The phonons' mesh has 990 wavevectors, and a listed mode's share of the heat is that of all its equivalent wavevectors together. The modes nearest Γ also stand for the longer waves that the mesh misses, so their shares, and those of the lowest frequencies, depend on the mesh. The four-phonon rates are sampled at random, so the lifetime and share of a mode that is scattered mostly that way can be far off.", "Tunnelling between branches is in the conductivity, and is left out of the shares of the heat and of the medians.", "The grains' walls are taken to scatter every phonon. The values by axis within one grain have the bulk crystal's tunnelling.", "An element's sites are numbered in the order in which the structure lists them.", "Wavevectors q are in the reciprocal axes of the conventional cell. After ≡ comes the shortest equivalent one.", "The remaining notes are on the crystal's structure and ground state.", "The gap in r²SCAN+rVV10 is typically 20 to 30% too narrow, by our tests."], "structure": {"cell": {"a": 4.116, "b": 20.595, "c": 5.891}, "sites": [["Mg", "4d", 0, 0.2003, 0], ["Cd", "2a", 0, 0, 0.0048], ["Zn", "4d", 0, 0.4004, 0.0013], ["Se", "2b", 0, 0.5, 0.2265], ["Se", "4d", 0, 0.1029, 0.2705], ["Se", "4d", 0, 0.3035, 0.2442]], "relaxed_in": "r²SCAN+rVV10", "starting_structure": "a calculated one, made by putting other elements into a structure from the Materials Project or the Crystallography Open Database and relaxing it with the learned potential PET-OMat"}, "values": {"conductivity_W_per_m_K": 6.5, "conductivity_by_axis_W_per_m_K": {"a": 8.0, "b": 5.0, "c": 6.6}, "isotopically_pure_conductivity_W_per_m_K": 6.7, "conductivity_in_100_nm_grains_W_per_m_K": 3.4, "conductivity_by_axis_within_one_100_nm_grain_W_per_m_K": {"a": 4.7, "b": 2.2, "c": 3.1}, "frequency_below_which_heat_is_carried_in_100_nm_grains_cm-1": {"50%": 52, "90%": 115}, "percent_of_heat_by_the_lowest_three_branches_in_100_nm_grains": 45, "lattice_thermal_diffusivity_mm2_per_s": 4.2, "isochoric_heat_capacity_MJ_per_m3_K": 1.56, "heat_carriers": {"median_free_path_nm": 100, "median_speed_km_per_s": 2.1, "median_lifetime_ps": 52, "percent_of_heat_capacity_that_carries_half_the_heat": 0.82}, "frequency_below_which_heat_is_carried_cm-1": {"50%": 34, "90%": 94}, "percent_of_heat_by_frequency_cm-1": {"0 to 20": 18, "20 to 40": 43, "40 to 60": 14, "60 to 80": 10, "80 to 100": 7, "100 to 120": 4, "over 120": 4}, "percent_of_heat_by_branch": {"1": 24, "2": 25, "3": 19, "4": 4, "5": 3, "6": 3, "7 to 30": 22}, "modes_that_carry_the_most_heat": [{"branch": 3, "at": "q = (0, 1/3, 0)", "equivalent_wavevectors": 2, "frequency_cm-1": 23, "speed_km_per_s": 4.2, "lifetime_ps": 170, "percent_of_heat": 3.0}, {"branch": 3, "at": "q = (1/15, 0, 0)", "equivalent_wavevectors": 2, "frequency_cm-1": 23, "speed_km_per_s": 4.2, "lifetime_ps": 150, "percent_of_heat": 2.5}, {"branch": 3, "at": "q = (0, 0, 1/11)", "equivalent_wavevectors": 2, "frequency_cm-1": 21, "speed_km_per_s": 4.0, "lifetime_ps": 170, "percent_of_heat": 2.5}, {"branch": 3, "at": "q = (0, 1/3, 1/11)", "equivalent_wavevectors": 4, "frequency_cm-1": 34, "speed_km_per_s": 4.3, "lifetime_ps": 79, "percent_of_heat": 2.4}, {"branch": 1, "at": "q = (0, 0, 1/11)", "equivalent_wavevectors": 2, "frequency_cm-1": 12, "speed_km_per_s": 2.3, "lifetime_ps": 440, "percent_of_heat": 2.2}, {"branch": 2, "at": "q = (0, 0, 1/11)", "equivalent_wavevectors": 2, "frequency_cm-1": 12, "speed_km_per_s": 2.4, "lifetime_ps": 380, "percent_of_heat": 2.0}, {"branch": 3, "at": "q = (1/15, 1/3, 0)", "equivalent_wavevectors": 4, "frequency_cm-1": 30, "speed_km_per_s": 3.6, "lifetime_ps": 85, "percent_of_heat": 1.9}, {"branch": 1, "at": "q = (1/15, 1/3, 0)", "equivalent_wavevectors": 4, "frequency_cm-1": 16, "speed_km_per_s": 2.2, "lifetime_ps": 220, "percent_of_heat": 1.9}], "heat_capacity_weighted_anharmonic_linewidth_percent_of_frequency": 1.1, "cubic_forces_at_classical_thermal_displacements_percent_of_harmonic": 22, "four_phonon_percent_of_heat_carrying_phonons_scattering": 15, "tunnelling_percent_of_conductivity": 2}, "ground_state": {"method": "r²SCAN+rVV10", "program": "dft", "energy_above_hull_meV_per_atom": 21, "magnetic_order": "none"}, "notes_on_the_results": {"notes": ["The conductivity would be 19% higher without four-phonon scattering, and 1% lower in the relaxation-time approximation.", "Our own correction for the longest sound waves, which phono3py's mesh samples poorly, gives 13% of the conductivity.", "Tunnelling isn't calculated again for the mean values without four-phonon scattering, with one isotope of each element and in grains, but is held at 0.14 W/(m K).", "By the fitted force constants, the lowest optical mode at Γ is 43 cm⁻¹, moving the atoms mostly along a, with 47% of its kinetic energy on Cd and 44% on Se (22% on Se3 and 20% on Se1); and the lowest mode of the waves that double the cell, at the zone-boundary point q = (0, 0, 1) ≡ (0, 1, 0), is 22 cm⁻¹, moving the atoms mostly along a, with 47% of its kinetic energy on Se (23% on Se2 and 20% on Se1), 31% on Cd and 20% on Zn. Under 40 cm⁻¹ the fit can be off by tens of cm⁻¹, and can hide a weak instability.", "A separate calculation of its harmonic spectrum, by frozen waves, found no imaginary mode at its own wavevectors."]}, "run_times": {"this_property": ["Drawing of randomly displaced supercells: 1 s on 4 vCPUs (Intel Xeon).", "r²SCAN+rVV10 single point, 136 runs: from 9 s (40 atoms, 2×2×2 k-mesh) to 94 s (50 atoms, 24 k-points) on 16 vCPUs (AMD EPYC), summing to 42 min.", "r²SCAN+rVV10 single point, 10 runs (30 atoms, 8 k-points): 25 to 34 s each on 4 vCPUs (AMD EPYC), summing to 5.0 min.", "r²SCAN DFPT permittivity and Born charges with their ground state (10 atoms, 64 k-points, 432-point k-mesh for the density and further k-points of its own for the field's response): 2.0 min on 4 vCPUs (AMD EPYC 9R45).", "phono3py and FourPhonon, phonon Boltzmann transport with three-phonon scattering and randomly sampled four-phonon processes, after a fit of force constants to given forces (10 atoms, 990 three-phonon q-points): 8.8 min on 16 vCPUs (AMD EPYC).", "Together these used 14 vCPU-hours."]}}